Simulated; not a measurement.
{"formula": "MoFe2P12", "space_group": "Pbcn", "property": "point defect", "of": {"defect": "P vacancy", "site": ["P", "8d", 0.1686, 0.016, 0.8044]}, "method": {"name": "DD-RSH-CAM supercell at one k-point, with the atoms held where r²SCAN left them after a search in PBEsol, and corrected for its size", "program": "VASP 6.6.1, with our DFT code for the band gap and the permittivities, and pydefect 0.10.1 for the correction"}, "notes": ["The remaining notes are on the crystal's structure and ground state.", "r²SCAN puts the magnetic metals Cr, Fe and Co too low in energy beside many of their compounds, so one that has been made can seem unstable, most of all where that element is among its competing phases."], "caution": "Some of these results are doubtful; see the notes after them.", "values": {"host_band_gap_eV": 0.53, "stable_charges": null, "transition_levels": null}, "structure": {"cell": {"a": 13.734, "b": 5.676, "c": 11.102}, "sites": [["Mo", "4c", 0, 0.1001, 0.25], ["Fe", "8d", 0.1505, 0.3961, 0.5417], ["P", "8d", 0.0081, 0.2461, 0.6012], ["P", "8d", 0.0872, 0.4381, 0.3559], ["P", "8d", 0.0917, 0.235, 0.0609], ["P", "8d", 0.1686, 0.016, 0.8044], ["P", "8d", 0.1893, 0.3807, 0.7295], ["P", "8d", 0.2025, 0.0315, 0.5002]], "relaxed_in": "r²SCAN", "starting_structure": "a measured one from the Crystallography Open Database"}, "ground_state": {"method": "r²SCAN", "program": "our DFT code", "energy_above_hull_meV_per_atom": 3, "magnetic_order": "none"}, "notes_on_the_results": {"notes": ["Those differ slightly, which adds to the error of any difference between the runs, and can by itself fail a check.", "Charges from +3 to −3 were calculated, in a supercell of 120 atoms whose images lie 11.4 Å apart. There, at one mean-value k-point, away from Γ, VASP relaxed 21 defect structures with PBEsol, and then, with r²SCAN, the best at each charge that the defect held. A relaxation stops, often at its first step in the second functional, once it is predicted to gain under 4 meV more in the first or 8 meV in the second, and that gain is counted. One that runs out of steps may have up to 50 meV left. The size correction (after Kumagai and Oba) uses a static permittivity of 23 to 24 by axis, from our DFT code's perturbation theory with r²SCAN. That functional gives this crystal a direct gap of only 0.53 eV, so the permittivity is a rough one, from a coarse k-mesh that avoids the points of high symmetry. Of three sites it is on the one that is lowest at a charge of +1, by 0.03 and 0.50 eV in PBEsol. Its other charges were started only there, and on another site its levels may differ. Of the six sites that P has, only three were calculated.", "VASP then ran DD-RSH-CAM on five of the defect's structures and on the perfect cell, with the atoms held. Those are the states that were stable in r²SCAN or might become so, and the hybrid hasn't tested any other charge. The valence-band top is the perfect cell's highest level, moved by r²SCAN's step from its k-point to the true top, and the gap of 0.5 eV is DD-RSH-CAM's by our DFT code. DD-RSH-CAM's share of exact exchange falls from 100% at short range to 5% at long range, which is the inverse of the crystal's electronic permittivity, and is half way between at 0.3 Å. Where a band edge is made of d levels whose shell isn't full, DD-RSH-CAM's gap can be far too wide: by 1 to 3 eV in the monoxides from MnO to NiO (Liu et al., 2020, J. Phys.: Condens. Matter 32, 015502). In our tests it is 0.7 eV too wide in TiO₂, whose shell is empty, and in LiCoO₂, whose cobalt has no moment, it is 6.5 eV where HSE06 gives 4.2.", "The defect seems to be neutral at every Fermi level, with no level found in the gap. No positive state was found to be stable in the gap. No negative state was found to be stable in the gap (though the crossing (0/−2) lies only 0.45 eV inside the conduction band).", "Counting from the valence-band top, the study from r²SCAN's energies, in HSE06's gap of 0.6 eV, has (0/−1) at 0.63 eV. That puts (0/−1) 0.01 eV below HSE06's conduction-band bottom.", "At a charge of 0, with one unpaired electron and 77% of the atoms' spin on four Fe, its 3 nearest P (at first 2.25 Å away) move by up to 0.2 Å outwards and 0.1 Å inwards, and its nearest Mo (at first 2.48 Å away) moves about 0.05 Å outwards.", "At a charge of 0, DD-RSH-CAM leaves a force of 1.0 eV/Å, net of any in the perfect cell, on an atom, so that state might gain up to some tenths of an eV by relaxing.", "At a charge of 0 the host's own atoms have taken moments in the hybrid, which the runs without spin lack. That can make it far too stable, so these levels and energies can't be trusted.", "In our runs such a defect very seldom keeps an odd electron at every Fermi level, so another stable charge and its level may well have been missed.", "The remaining notes are on the crystal's structure and ground state.", "In r²SCAN, a gap as narrow as this crystal's is often half the real one, or less."], "on_the_method": {"known_error": "This sort of defect wasn't checked systematically, but donors' levels deeper than 0.1 eV were 0.4 eV from measured ones on average, and anion vacancies' 0.2 eV."}}, "run_times": {"this_property": ["Our DFT code, r²SCAN DFPT permittivity and Born charges with their ground state (60 atoms, 60 k-points, further k-points of its own for the field's response): 7.2 min on 16 vCPUs (AMD EPYC).", "Our DFT code, RPA@r²SCAN dielectric matrix at one q-point with its ground state (60 atoms, 2 k-points, 3,610 empty bands, 100 eV screening cutoff): 6.7 min on 16 vCPUs (AMD EPYC).", "Our DFT code, DD-RSH-CAM single point (60 atoms, 8 k-points): 5.7 min on 32 vCPUs (AMD EPYC).", "Our DFT code, DD-RSH-CAM's screened stand-in single point with band energies, 2 runs (60 atoms, 8 k-points): 6.4 min (bands at 2 k-points) and 10 min (bands at 4 k-points) on 32 vCPUs (AMD EPYC).", "Our DFT code, r²SCAN single point (60 atoms, 12 k-points): 29 s on 4 vCPUs (AMD EPYC).", "Our DFT code, HSE06 single point with band energies (60 atoms, 8 k-points, bands at 2 k-points): 6.2 min on 32 vCPUs (AMD EPYC).", "Our DFT code, r²SCAN single point with band energies (60 atoms, 45 k-points, bands at 4 k-points): 18 s on 16 vCPUs (AMD EPYC).", "Our DFT code, r²SCAN DFPT permittivity and Born charges with their ground state (60 atoms, 12 k-points): 30 min on 16 vCPUs (AMD EPYC).", "Our DFT code, r²SCAN DFPT Γ-point phonons with their ground state (60 atoms, 12 k-points): 11 h on 16 vCPUs (AMD EPYC).", "pydefect, finite-size charge corrections, 27 runs: 2 to 3 s each on 4 vCPUs, summing to 56 s.", "Its runs, timed or not, include those on the perfect crystal, and the semilocal search for the defect's structures."]}}